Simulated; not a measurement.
{"formula": "LaRhSbO6", "space_group": "P312", "property": "piezoelectric response", "method": {"name": "PBEsol+U (U = 3.5 eV on Rh), from the Berry phases and stresses of strained cells, the Born charges and the vibrations at Γ, at 0 K, in its magnetic order and averaged over that order's domains", "program": "dft", "known_error": "In our tests of r²SCAN on three crystals like wurtzite, d₃₃ was 2 to 20% from the measured one, and a soft crystal's coefficients, or those whose electrons' and atoms' parts largely cancel, can be much further off; none of those tests was on a magnet or was in PBEsol+U."}, "notes": ["The coefficients are the independent ones of one structural domain, in Voigt's notation, with x along a and y in the plane of a and b. e is for a held strain, and d for a free crystal. Both change sign in the inverted crystal.", "The values leave out spin–orbit coupling.", "The remaining notes are on the crystal's structure and ground state.", "The magnetic orders were compared without spin–orbit coupling, which is strong on Rh, and can change which is lowest.", "r²SCAN can choose the wrong magnetic order, or give one to a crystal that really has none."], "caution": "The crystal's structure or ground state is in some doubt; see the notes after the results.", "structure": {"cell": {"a": 5.247, "c": 5.215}, "sites": [["La", "1a", 0, 0, 0], ["Rh", "1d", "1/3", "2/3", 0.5], ["Sb", "1f", "2/3", "1/3", 0.5], ["O", "6l", -0.0002, 0.3676, 0.2896]], "relaxed_in": "r²SCAN", "starting_structure": "a calculated one, made by putting other elements into a structure from the Materials Project or the Crystallography Open Database and relaxing it with the learned potential PET-OMat"}, "values": {"largest_longitudinal_e_C_per_m2": 0.33, "largest_longitudinal_d_pC_per_N": 3.8, "largest_shear_d_pC_per_N": 8.3, "size_of_hydrostatic_d_pC_per_N": 0.0, "largest_longitudinal_g_mV_m_per_N": 24.4, "largest_thickness_coupling_k2_percent": 0.3, "largest_shear_thickness_coupling_k2_percent": 1.6, "largest_clamped_film_e31f_C_per_m2": 0.55, "largest_harvesting_figure_GPa": 1.9, "e_C_per_m2": {"e14": 0.1, "e22": -0.33}, "d_pC_per_N": {"d14": 4.7, "d22": -3.8}, "elastic_constants_GPa": {"C11": 242, "C12": 130, "C13": 101, "C33": 162, "C44": 54.8, "C15": 20.8}}, "ground_state": {"method": "r²SCAN", "program": "dft", "energy_above_hull_meV_per_atom": 41, "magnetic_order": "ferromagnetic", "kind_of_order_is_decided_in_this_method": false}, "notes_on_the_results": {"notes": ["In r²SCAN the gap is under 0.3 eV, so the crystal was relaxed again in PBEsol+U, with a U of 3.5 eV on Rh. These results are for that crystal, and the structure that is given is the one from which it began. The new cell is 1.0% smaller, and its gap on the k-mesh is 0.62 eV. Part of any difference from a crystal whose values are in another functional is then the functional's.", "The longitudinal e is largest in size along the lattice's [1 −1 0], at −0.33 C/m². Of that, +0.01 comes from the electrons with the atoms held, and −0.34 from the atoms' shifts, to which the vibration at 482 cm⁻¹ (83% O and 17% Rh, by kinetic energy) gives −0.22.", "A plate's most nearly longitudinal thickness vibration has a coupling k² of up to 0.3%, with the plate's normal along the lattice's [1 −1 0]. Along it, the static permittivity with the cell held is 17.3, and the stiffness against stretching is 242 GPa. A shear thickness vibration's k² is up to 1.6%, with the normal along (x, y, z) = (0.94, 0.00, 0.35). Its motion is along (x, y, z) = (0.00, 1.00, 0.00), with an e of 0.32 C/m² in size and a stiffness at zero field of 42.2 GPa. The static permittivity along that normal is 16.9.", "In a film that its substrate holds in the plane, the transverse coefficient e₃₁,f, which is the charge on its faces for a stretch in the plane, is up to 0.55 C/m² in size, with the film's normal along the lattice's [1 −1 0]. With that normal, e₃₁,f is +0.55 C/m² for a stretch along (x, y, z) = (0.48, 0.83, 0.30), against +0.10 for one across that. Of the +0.55, −0.11 comes from the electrons with the atoms held, and +0.66 from the atoms' shifts, to which the vibration at 482 cm⁻¹ (83% O and 17% Rh, by kinetic energy) gives +0.56. The harvesting figure e₃₁,f²/ε is up to 1.9 GPa, with the normal along the lattice's [1 −1 0], where the film's relative permittivity is 17.4.", "In size, the largest longitudinal d is 3.8 pC/N, along the lattice's [1 −1 0]. The largest voltage coefficient g of a plate with electrodes on its faces, which is d over the free crystal's permittivity, both along its normal, is 24.4 mV m/N, along the lattice's [1 −1 0]. The largest shear coefficient of any cut is 8.3 pC/N in size, with the field along (x, y, z) = (0.96, 0.00, 0.27), and the shear in a plane that contains the field. The crystal isn't polar, so an equal pressure on all sides gives no polarisation.", "The remaining notes are on the crystal's structure and ground state.", "The magnetic order is undecided, since the lowest states are too close to rank with confidence.", "A distortion to a lower symmetry strains the crystal by up to 1.2% and shifts atoms by up to 0.05 Å, which is averaged out in the structure that is given.", "Without a U, the gap in r²SCAN of a compound with moments on an open d shell can be several times too narrow."]}, "run_times": {"this_property": ["PBEsol+U single point, 5 runs (9 atoms, spin-polarised): from 7 s (72 k-points) to 23 s (384 k-points) on 4 vCPUs, summing to 69 s.", "PBEsol+U search for the lowest filling of the orbitals, 2 runs (9 atoms, 3×3×3 k-mesh, spin-polarised, light settings): 6 to 23 s each on 4 vCPUs.", "PBEsol+U relaxation, 2 runs (9 atoms, spin-polarised): 41 s (144 k-points, 10 steps) and 56 s (300 k-points, 2 steps) on 4 vCPUs (Intel Xeon).", "PBEsol+U single point with band energies, 2 runs (9 atoms, 300 k-points, spin-polarised): 34 s (bands at 10 k-points) and 2.3 min (bands at 273 k-points) on 4 vCPUs (Intel Xeon).", "PBEsol+U DFPT Γ-point phonons, permittivity and Born charges with their ground state (9 atoms, 300 k-points, further k-points of its own for the field's response, spin-polarised): 18 min on 4 vCPUs (Intel Xeon Platinum 8375C).", "PBEsol+U single point with Berry-phase polarisation, 9 runs (9 atoms, 9×9×9 k-mesh, spin-polarised): 16 to 91 s each on 16 vCPUs, summing to 7.0 min.", "Together these used 3.5 vCPU-hours."]}}